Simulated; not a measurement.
{"series": "added HX (4.7 per nm², or 3/4 for each (1×1) cell of the unreconstructed face), on bare Ge(100), with buckled dimers (p(2×2))", "what_changes": "the halogen X", "about": "These values are gathered from the members' own records, and the series may have further members that aren't given here. A pair of members is compared in the methods that have both. The methods disagree on it if two put it in opposite orders, each by more than any stated margin, and it's otherwise too close to tell if one is within that margin. Signs are counted likewise. A percentage is null where the mean size is within the margin. Agreement between methods doesn't show that they're right.", "quantities": [{"quantity": "the mean energy of HX(g) → HX(surface, split or whole), in eV", "methods_and_checks": ["r²SCAN+rVV10, on the lowest structures that a search on learned potentials and DFT's relaxations found. A mean or a change counts from the starting surface. RPBE, rev-vdW-DF2 and HSE06 are single points on the r²SCAN+rVV10 structures and lattice, and of those only rev-vdW-DF2 has dispersion. The cell keeps the untreated lattice, so a modified layer can be strained. Energies have no zero-point, thermal or spin–orbit terms, and none is a barrier. Against measurements, r²SCAN+rVV10 overbound atoms on metals by a mean 12% of their bonds (28% for halogens), where RPBE erred by 5%, and its shifts of levels were off by 38%. Both missed our marks. No binding energy was checked on a semiconductor."], "members": [{"member": "F", "note": "Back bonds broken in the cell: 2. Added atoms that lie beneath a neighbour: 0. Still whole: 0 of the 6 HF.", "r²SCAN+rVV10": -1.42, "RPBE": -0.71, "rev-vdW-DF2": -1.06, "HSE06": -1.12}, {"member": "Cl", "note": "Back bonds broken in the cell: 2. Added atoms that lie beneath a neighbour: 0. Atoms other than H, N, O, S and halogens that lie over 1.2 Å from the starting places that they best match: 2 Ge (up to 1.6 Å). Still whole: 0 of the 6 HCl.", "r²SCAN+rVV10": -1.5, "RPBE": -0.81, "rev-vdW-DF2": -1.2, "HSE06": -1.24}, {"member": "Br", "note": "Back bonds broken in the cell: 2. Added atoms that lie beneath a neighbour: 0. Atoms other than H, N, O, S and halogens that lie over 1.2 Å from the starting places that they best match: 2 Ge (up to 1.2 Å). Still whole: 0 of the 6 HBr.", "r²SCAN+rVV10": -1.67, "RPBE": -0.97, "rev-vdW-DF2": -1.37, "HSE06": -1.4}], "agreement": {"margin": 0.03, "all methods": {"on_each_member's_sign": {"agree": 3, "disagree": 0}, "on_each_pair's_order": {"agree": 3, "disagree": 0}}, "RPBE against r²SCAN+rVV10": {"on_each_member's_sign": {"agree": 3, "disagree": 0}, "on_each_pair's_order": {"agree": 3, "disagree": 0}, "mean_difference": 0.7, "mean_absolute_difference_as_percent_of_the_mean_size": 45.8, "mean_absolute_difference_in_changes_between_members_as_percent_of_their_mean_size": 8.0}, "rev-vdW-DF2 against r²SCAN+rVV10": {"on_each_member's_sign": {"agree": 3, "disagree": 0}, "on_each_pair's_order": {"agree": 3, "disagree": 0}, "mean_difference": 0.32, "mean_absolute_difference_as_percent_of_the_mean_size": 20.9, "mean_absolute_difference_in_changes_between_members_as_percent_of_their_mean_size": 24.0}, "HSE06 against r²SCAN+rVV10": {"on_each_member's_sign": {"agree": 3, "disagree": 0}, "on_each_pair's_order": {"agree": 3, "disagree": 0}, "mean_difference": 0.277, "mean_absolute_difference_as_percent_of_the_mean_size": 18.1, "mean_absolute_difference_in_changes_between_members_as_percent_of_their_mean_size": 16.0}}}, {"quantity": "the rise of the vacuum level over the slab's inside, in eV", "methods_and_checks": ["r²SCAN+rVV10, on the lowest structures that a search on learned potentials and DFT's relaxations found. A mean or a change counts from the starting surface. RPBE, rev-vdW-DF2 and HSE06 are single points on the r²SCAN+rVV10 structures and lattice, and of those only rev-vdW-DF2 has dispersion. The cell keeps the untreated lattice, so a modified layer can be strained. Energies have no zero-point, thermal or spin–orbit terms, and none is a barrier. Against measurements, r²SCAN+rVV10 overbound atoms on metals by a mean 12% of their bonds (28% for halogens), where RPBE erred by 5%, and its shifts of levels were off by 38%. Both missed our marks. No binding energy was checked on a semiconductor. A rebuilt layer's shift of levels depends on the structure that its search ended in, which all the methods share. In 76 such layers a second search moved it by a mean 22% (0.24 eV) in r²SCAN+rVV10, and by up to 2 eV, with a change of sign. It moved 78 plain overlayers' shifts by a mean 4%, and seven of those by 0.05 to 0.5 eV."], "members": [{"member": "F", "r²SCAN+rVV10": 0.47, "RPBE": 0.56, "rev-vdW-DF2": 0.6, "HSE06": 0.56}, {"member": "Cl", "r²SCAN+rVV10": 0.99, "RPBE": 1.06, "rev-vdW-DF2": 1.06, "HSE06": 1.11}, {"member": "Br", "r²SCAN+rVV10": 0.87, "RPBE": 0.9, "rev-vdW-DF2": 0.91, "HSE06": 0.98}], "agreement": {"margin": 0.03, "all methods": {"on_each_member's_sign": {"agree": 3, "disagree": 0}, "on_each_pair's_order": {"agree": 3, "disagree": 0}}, "RPBE against r²SCAN+rVV10": {"on_each_member's_sign": {"agree": 3, "disagree": 0}, "on_each_pair's_order": {"agree": 3, "disagree": 0}, "mean_difference": 0.0633, "mean_absolute_difference_as_percent_of_the_mean_size": 8.2, "mean_absolute_difference_in_changes_between_members_as_percent_of_their_mean_size": 11.5}, "rev-vdW-DF2 against r²SCAN+rVV10": {"on_each_member's_sign": {"agree": 3, "disagree": 0}, "on_each_pair's_order": {"agree": 3, "disagree": 0}, "mean_difference": 0.08, "mean_absolute_difference_as_percent_of_the_mean_size": 10.3, "mean_absolute_difference_in_changes_between_members_as_percent_of_their_mean_size": 17.3}, "HSE06 against r²SCAN+rVV10": {"on_each_member's_sign": {"agree": 3, "disagree": 0}, "on_each_pair's_order": {"agree": 3, "disagree": 0}, "mean_difference": 0.107, "mean_absolute_difference_as_percent_of_the_mean_size": 13.7, "mean_absolute_difference_in_changes_between_members_as_percent_of_their_mean_size": 5.8}}}, {"quantity": "the energy to take off GeX₂(g), in eV", "methods_and_checks": ["r²SCAN+rVV10. Each value is one local removal from the lowest structure that a search found, with ligands from within 5 Å. What stays behind was only relaxed, so a value is an upper bound, and can jump by several eV between members with the atom that was within reach and how well its hole heals. All the methods share those structures, so their agreement doesn't make such a jump a trend in etching. None has been checked against a measurement. RPBE, rev-vdW-DF2 and HSE06 are single points on the r²SCAN+rVV10 structures and lattice, and of those only rev-vdW-DF2 has dispersion. The cell keeps the untreated lattice, so a modified layer can be strained. Energies have no zero-point, thermal or spin–orbit terms, and none is a barrier."], "members": [{"member": "F", "note": "Bonds cut: 2 Ge–Ge, 1 Ge–H and 2 Ge–F. It had 2 of its 2 ligands already.", "r²SCAN+rVV10": 2.43, "RPBE": 0.67, "rev-vdW-DF2": 1.64, "HSE06": 1.79}, {"member": "Cl", "note": "Bonds cut: 2 Ge–Ge. It had 2 of its 2 ligands already.", "r²SCAN+rVV10": 2.49, "RPBE": 0.59, "rev-vdW-DF2": 1.72, "HSE06": 1.88}, {"member": "Br", "note": "Bonds cut: 1 Ge–Br, 1 Ge–H and 2 Ge–Ge. It had 1 of its 2 ligands, and took 1 from other atoms.", "r²SCAN+rVV10": 2.58, "RPBE": 0.8, "rev-vdW-DF2": 1.86, "HSE06": 2.0}], "agreement": {"margin": 0.03, "all methods": {"on_each_member's_sign": {"agree": 3, "disagree": 0}, "on_each_pair's_order": {"agree": 2, "disagree": 1}}, "RPBE against r²SCAN+rVV10": {"on_each_member's_sign": {"agree": 3, "disagree": 0}, "on_each_pair's_order": {"agree": 2, "disagree": 1}, "mean_difference": -1.81, "mean_absolute_difference_as_percent_of_the_mean_size": 72.5, "mean_absolute_difference_in_changes_between_members_as_percent_of_their_mean_size": 93.3}, "rev-vdW-DF2 against r²SCAN+rVV10": {"on_each_member's_sign": {"agree": 3, "disagree": 0}, "on_each_pair's_order": {"agree": 3, "disagree": 0}, "mean_difference": -0.76, "mean_absolute_difference_as_percent_of_the_mean_size": 30.4, "mean_absolute_difference_in_changes_between_members_as_percent_of_their_mean_size": 46.7}, "HSE06 against r²SCAN+rVV10": {"on_each_member's_sign": {"agree": 3, "disagree": 0}, "on_each_pair's_order": {"agree": 3, "disagree": 0}, "mean_difference": -0.61, "mean_absolute_difference_as_percent_of_the_mean_size": 24.4, "mean_absolute_difference_in_changes_between_members_as_percent_of_their_mean_size": 40.0}}}, {"quantity": "the energy to take off GeX₄(g), in eV", "methods_and_checks": ["r²SCAN+rVV10. Each value is one local removal from the lowest structure that a search found, with ligands from within 5 Å. What stays behind was only relaxed, so a value is an upper bound, and can jump by several eV between members with the atom that was within reach and how well its hole heals. All the methods share those structures, so their agreement doesn't make such a jump a trend in etching. None has been checked against a measurement. RPBE, rev-vdW-DF2 and HSE06 are single points on the r²SCAN+rVV10 structures and lattice, and of those only rev-vdW-DF2 has dispersion. The cell keeps the untreated lattice, so a modified layer can be strained. Energies have no zero-point, thermal or spin–orbit terms, and none is a barrier."], "members": [{"member": "F", "note": "Bonds cut: 8 Ge–F, 3 Ge–Ge and 1 Ge–H. It had none of its 4 ligands, and took 4 from other atoms.", "r²SCAN+rVV10": 3.31, "RPBE": 1.56, "rev-vdW-DF2": 3.0, "HSE06": 2.52}, {"member": "Cl", "note": "Bonds cut: 4 Ge–Cl, 2 Ge–Ge and 2 Ge–H. It had none of its 4 ligands, and took 4 from other atoms.", "r²SCAN+rVV10": 3.64, "RPBE": 1.84, "rev-vdW-DF2": 3.04, "HSE06": 2.9}, {"member": "Br", "note": "Bonds cut: 4 Ge–Br, 2 Ge–Ge and 2 Ge–H. It had none of its 4 ligands, and took 4 from other atoms.", "r²SCAN+rVV10": 4.07, "RPBE": 2.19, "rev-vdW-DF2": 3.54, "HSE06": 3.34}], "agreement": {"margin": 0.03, "all methods": {"on_each_member's_sign": {"agree": 3, "disagree": 0}, "on_each_pair's_order": {"agree": 3, "disagree": 0}}, "RPBE against r²SCAN+rVV10": {"on_each_member's_sign": {"agree": 3, "disagree": 0}, "on_each_pair's_order": {"agree": 3, "disagree": 0}, "mean_difference": -1.81, "mean_absolute_difference_as_percent_of_the_mean_size": 49.3, "mean_absolute_difference_in_changes_between_members_as_percent_of_their_mean_size": 17.1}, "rev-vdW-DF2 against r²SCAN+rVV10": {"on_each_member's_sign": {"agree": 3, "disagree": 0}, "on_each_pair's_order": {"agree": 3, "disagree": 0}, "mean_difference": -0.48, "mean_absolute_difference_as_percent_of_the_mean_size": 13.1, "mean_absolute_difference_in_changes_between_members_as_percent_of_their_mean_size": 38.2}, "HSE06 against r²SCAN+rVV10": {"on_each_member's_sign": {"agree": 3, "disagree": 0}, "on_each_pair's_order": {"agree": 3, "disagree": 0}, "mean_difference": -0.753, "mean_absolute_difference_as_percent_of_the_mean_size": 20.5, "mean_absolute_difference_in_changes_between_members_as_percent_of_their_mean_size": 7.9}}}]}